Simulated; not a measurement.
{"formula": "Hf15SiO32", "space_group": "P1", "property": "spin–orbit splittings at the band edges", "method": {"name": "r²SCAN with spin–orbit coupling", "program": "dft", "known_error": "In our tests on 11 semiconductors with no atom heavier than tellurium, r²SCAN's split-off energies were typically 5% under the measured ones (in Carrier and Wei, arXiv:cond-mat/0403409), while its gaps are usually too narrow, and its spin splittings have had only one test against measurement (Sakano et al., arXiv:1205.3005)."}, "notes": ["The bands, and so the gap, were made self-consistent with spin–orbit coupling, with no atom moved.", "But for a few atoms, the crystal's cell is nearly 4 copies of a smaller one. The smaller cell's bands and phonon branches are folded into this one's zone, so a gap may be direct, or a state or mode lie at Γ, only by that folding.", "Coordinates of k are in the reciprocal axes of the conventional cell.", "The remaining notes are on the crystal's structure and ground state.", "The gap in r²SCAN is typically 20 to 30% too narrow, by our tests."], "structure": {"cell": {"a": 6.767, "b": 7.937, "c": 10.221, "alpha": 90.15, "beta": 90.93, "gamma": 92.72}, "sites": [["Hf", "1a", 0, 0, 0], ["Hf", "1a", 0.0004, 0.0068, 0.5012], ["Hf", "1a", 0.0176, 0.4348, 0.0468], ["Hf", "1a", 0.243, 0.7469, 0.7912], ["Hf", "1a", 0.2538, 0.7452, 0.2986], ["Hf", "1a", 0.2606, 0.1942, 0.7528], ["Hf", "1a", 0.2766, 0.1834, 0.2528], ["Hf", "1a", 0.5017, 0.5012, 0.0059], ["Hf", "1a", 0.5038, 0.4979, 0.5094], ["Hf", "1a", 0.5158, 0.9389, 0.0429], ["Hf", "1a", 0.5177, 0.9429, 0.5458], ["Hf", "1a", 0.7493, 0.2602, 0.7903], ["Hf", "1a", 0.7557, 0.6879, 0.7518], ["Hf", "1a", 0.7674, 0.2554, 0.3016], ["Hf", "1a", 0.7697, 0.6921, 0.2535], ["Si", "1a", 0.0491, 0.4481, 0.547], ["O", "1a", 0.0291, 0.598, 0.6672], ["O", "1a", 0.041, 0.2286, 0.8902], ["O", "1a", 0.0492, 0.6167, 0.1842], ["O", "1a", 0.0579, 0.2213, 0.3889], ["O", "1a", 0.2062, 0.9659, 0.6495], ["O", "1a", 0.2069, 0.5611, 0.4396], ["O", "1a", 0.2175, 0.5634, 0.9283], ["O", "1a", 0.2222, 0.9548, 0.1463], ["O", "1a", 0.2774, 0.375, 0.61], ["O", "1a", 0.2913, 0.9779, 0.8997], ["O", "1a", 0.3007, 0.3692, 0.1188], ["O", "1a", 0.3034, 0.9762, 0.402], ["O", "1a", 0.459, 0.7196, 0.6476], ["O", "1a", 0.4643, 0.3117, 0.8737], ["O", "1a", 0.471, 0.7085, 0.1516], ["O", "1a", 0.4845, 0.3228, 0.3678], ["O", "1a", 0.5387, 0.7285, 0.894], ["O", "1a", 0.5389, 0.1295, 0.6762], ["O", "1a", 0.549, 0.7173, 0.3966], ["O", "1a", 0.5577, 0.1173, 0.1829], ["O", "1a", 0.6644, 0.4621, 0.6736], ["O", "1a", 0.7185, 0.0649, 0.9257], ["O", "1a", 0.7205, 0.0631, 0.4273], ["O", "1a", 0.7227, 0.4581, 0.159], ["O", "1a", 0.7929, 0.4811, 0.9108], ["O", "1a", 0.7967, 0.8785, 0.6213], ["O", "1a", 0.7996, 0.8634, 0.1129], ["O", "1a", 0.8336, 0.4637, 0.4429], ["O", "1a", 0.9608, 0.2512, 0.6352], ["O", "1a", 0.9696, 0.8095, 0.8649], ["O", "1a", 0.9719, 0.2052, 0.147], ["O", "1a", 0.9743, 0.8193, 0.3681]], "relaxed_in": "r²SCAN", "starting_structure": "a calculated one from the Open Quantum Materials Database"}, "values": {"r²SCAN_gap_without_the_coupling_eV": 4.74, "r²SCAN_gap_with_the_coupling_eV": 4.73, "valence_top_at": "near k = (0.02, 0.04, −0.23)", "conduction_bottom_at": "near k = (0.46, −0.42, 0.04)", "valence_spin_splitting_meV": 4, "conduction_spin_splitting_meV": 10, "conduction_spin_splitting_coefficient_α_eV_Å": 0.07}, "ground_state": {"method": "r²SCAN", "program": "dft", "energy_above_hull_meV_per_atom": 51, "magnetic_order": "none"}, "notes_on_the_results": {"notes": ["Without the coupling, neither edge is a threefold level that lies clear of the other bands, so no split-off energy is given.", "Spins at the valence edge: the band's two branches lie 3.7 meV apart. The edge lies 0.146 Å⁻¹ from Γ, where time reversal makes them meet, and 10 meV higher than the band there. That is more than the splitting, so the edge has been moved by something else, and no linear coefficient describes it.", "Spins at the conduction edge: the band's two branches lie 9.8 meV apart. The edge lies 0.079 Å⁻¹ from the zone-boundary point k = (0.5, −0.5, 0), where time reversal makes them meet, and 2.7 meV lower than the band there. Near that point they part by 2αk, with a linear coefficient α of 0.07 eV Å roughly along [0 1 0] and next to nothing across it. The spins keep mostly to one axis, roughly along [3 1 −2]. Their component along it makes up 92% of their squared length, with each direction of k weighted by its splitting squared. Rashba's pattern makes up 43% of the spins' squared length, with the same weights."]}, "run_times": {"this_property": ["r²SCAN+SOC single point with band energies (48 atoms, 24 k-points, with a search for the band edges over many further k-points): 5.6 min on 16 vCPUs (AMD EPYC)."]}}